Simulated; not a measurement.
{"formula": "FrWF6", "space_group": "C2/c", "property": "Bader charges", "method": {"name": "r²SCAN+U (U = 3 eV on W), with Bader's analysis of the density", "program": "our DFT code", "known_error": "In our tests on over 100 crystals, our DFT code's and VASP's mean charges of an element differed by 0.01 e in the median, and by about 0.3 e at most, in perchlorates, where our DFT code's match a calculation with all the electrons."}, "notes": ["A Bader charge is not an oxidation state: in a salt it's usually smaller, and in an alloy it also counts how the atoms share the space.", "Our own script averages the atoms' charges, and gives any maximum of the density on a bond between two like atoms of a non-metal or metalloid to those atoms.", "The values leave out spin–orbit coupling.", "The remaining notes are on the crystal's structure and ground state.", "Nearly all the compounds of Fr from which the hull is built are copies of like elements' compounds, so a missing competing phase is likelier than usual.", "The gap in r²SCAN+U may be too narrow, but a U on Mo or W can also open a gap in a crystal that is really a metal.", "The magnetic orders were compared without spin–orbit coupling, which is strong on W, and can change which is lowest.", "r²SCAN+U can choose the wrong magnetic order, or give one to a crystal that really has none.", "A U can give moments to a compound with one d electron that really has none, as it does the metal SrVO₃, and VO₂, whose ions really pair."], "caution": "The crystal's structure or ground state is in some doubt; see the notes after the results.", "structure": {"cell": {"a": 11.404, "b": 5.107, "c": 11.136, "beta": 99.04}, "sites": [["Fr", "4e", 0, 0.1225, 0.25], ["W", "4c", 0.25, 0.25, 0], ["F", "8f", 0.1127, 0.3925, 0.9002], ["F", "8f", 0.1487, 0.0281, 0.5324], ["F", "8f", 0.215, 0.408, 0.144]], "relaxed_in": "r²SCAN+U (U = 3 eV on W)", "starting_structure": "a guess, made by putting other elements into another crystal's structure, with its cell estimated from like compounds, by learned potentials and a fit to DFT's volumes"}, "values": {"mean_charges_e": {"Fr": 0.98, "W": 3.18, "F": -0.69}, "mean_basin_volumes_Å3": {"Fr": 40.4, "W": 9.5, "F": 17.2}}, "ground_state": {"method": "r²SCAN+U", "program": "our DFT code", "energy_above_hull_meV_per_atom": 0, "magnetic_order": "ferromagnetic", "kind_of_order_is_decided_in_this_method": false}, "notes_on_the_results": {"notes": ["The basins leave out 4% of the cell, where the density is under 0.001 electrons per bohr³.", "The remaining notes are on the crystal's structure and ground state.", "The magnetic order is undecided, since the lowest states are too close to rank with confidence."]}, "run_times": {"this_property": ["Our DFT code, r²SCAN+U single point with Bader charges (16 atoms, 144 k-points, spin-polarised): 70 s on 16 vCPUs (Intel Xeon)."]}}